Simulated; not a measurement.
{"formula": "Na2NiBr4", "space_group": "Cmmm", "property": "relaxed structure and formation energy", "method": {"name": "r²SCAN+U+rVV10 (U = 2.4 eV on Ni)", "program": "dft", "known_error": "On oxides and halides with a U in our tests, it missed measured formation enthalpies by 0.03 eV per atom and volumes by 2% on average. Its competing phases and elements may have used any of our builds. Put on one zero, their energies agreed within 0.13 meV per atom in nine of ten, but about one magnetic run in fifty ended in another state."}, "notes": ["A learned potential took the relaxation's first steps, and DFT finished it. No distortion of lower symmetry was looked for, except any that an order of spins or orbitals brings, so the crystal may be unstable against one.", "The hull is built from a list of measured and predicted phases of these elements, in the same method. Most of those were relaxed by a learned potential and then loosely by DFT, which in a few left the potential's cell as it was.", "The energies of the metals with a U, and of O₂, F₂ and Cl₂, each have a shift that is fitted to measured formation enthalpies.", "A label such as Br1 counts that element's sites, in the structure's order.", "The formation energy is relative to bcc Na, Ni's fitted energy and solid Br₂.", "Our list of phases has no other structure of this formula, so none was compared.", "Its gap is called direct or indirect in the zone of the magnetic cell, which is twice as large as the crystal's primitive cell and folds its bands.", "In our tests on five chlorides and bromides, the gap in r²SCAN with a U was up to 1.5 eV too narrow.", "r²SCAN+U+rVV10 can choose the wrong magnetic order, or give one to a crystal that really has none."], "values": {"formation_energy_eV_per_atom": -1.273, "energy_above_hull_meV_per_atom": 41, "band_gap_eV": 2.78, "gap_is_direct": false, "least_direct_gap_eV": 2.86, "density_g_per_cm3": 3.76, "volume_Å3_per_atom": 26.75, "magnetic_order": "antiferromagnetic", "kind_of_order_is_decided_in_this_method": true, "net_moment_μB_per_formula_unit": 0.0, "dimensions_of_bonding": 3, "is_polar": false, "nearest_neighbours_Å": {"Ni–Br": 2.59, "Na–Br": 2.87}, "neighbours": {"Na": "6 Br (4 at 2.87 and 2 at 2.89 Å) [NaBr₆ octahedron, angles 79 to 101°]", "Ni": "6 Br (2 at 2.59 and 4 at 2.62 Å) [NiBr₆ octahedron, angles 85 to 95°]", "Br1": "2 Ni at 2.62 Å (95° apart) and 2 Na at 2.89 Å", "Br2": "1 Ni at 2.59 Å and 4 Na at 2.87 Å"}, "shortest_distances_of_other_pairs_Å": {"Na–Na": 3.87, "Ni–Ni": 3.87}, "lowest_mixture_of_other_formulas": [{"formula": "NaBr", "space_group": "Fm-3m", "share_of_atoms": 0.571, "formation_energy_eV_per_atom": -1.8, "structure_is_from": "the Materials Project"}, {"formula": "NiBr2", "space_group": "R-3m", "share_of_atoms": 0.429, "formation_energy_eV_per_atom": -0.666, "structure_is_from": "the Materials Project"}], "energy_above_that_mixture_meV_per_atom": 41}, "structure": {"cell": {"a": 8.439, "b": 11.481, "c": 3.865}, "sites": [["Na", "4e", 0.25, 0.25, 0], ["Ni", "2c", 0.5, 0, 0.5], ["Br", "4g", 0.2907, 0, 0], ["Br", "4j", 0, 0.2745, 0.5]], "relaxed_in": "r²SCAN+U+rVV10 (U = 2.4 eV on Ni)", "before_relaxation": {"source": "a calculated one, made by putting other elements into a structure from the Materials Project or the Crystallography Open Database and relaxing it with the learned potential PET-OMat", "space_group": "Cmmm", "cell": {"a": 8.638, "b": 11.833, "c": 3.906}, "sites": [["Na", "4e", 0.25, 0.25, 0], ["Ni", "2c", 0.5, 0, 0.5], ["Br", "4g", 0.2986, 0, 0], ["Br", "4j", 0, 0.2809, 0.5]]}}, "notes_on_the_results": {"notes": ["Through its 6 Br, Na shares edges with 4 Na and 4 Ni, and corners with 6 Na (Na–Br–Na 166 to 169°). Through its 6 Br, Ni shares edges with 8 Na and 2 Ni.", "Occupations of the d shells' natural orbitals, out of 1 for each spin, with U = 2.4 eV on Ni: Ni, majority 1.00 × 5 and minority 1.00 × 3, 0.19, 0.18."]}, "run_times": {"relaxation_and_ground_state": ["r²SCAN+U+rVV10 single point, 11 runs: from 7 s (7 atoms, 32 k-points, light settings) to 24 s (7 atoms, 240 k-points, spin-polarised) on 4 vCPUs (Intel Xeon), summing to 2.5 min.", "r²SCAN+U+rVV10 single point (14 atoms, 120 k-points, spin-polarised): 14 s on 16 vCPUs (Intel Xeon).", "r²SCAN+U+rVV10 relaxation (7 atoms, 54 k-points, spin-polarised, 5 steps): 14 s on 16 vCPUs (Intel Xeon).", "r²SCAN+U+rVV10 single point with band energies, 3 runs (14 atoms, 120 k-points, spin-polarised): from 10 s (bands at 10 k-points) to 26 s (bands at 53 k-points) on 16 vCPUs (Intel Xeon), summing to 49 s.", "Together these used 30 vCPU-minutes."]}}